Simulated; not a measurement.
{"formula": "RbAuZrTe3", "space_group": "P2_1/m", "property": "Mössbauer parameters", "of": {"nucleus": "197Au"}, "method": {"name": "r²SCAN+rVV10", "program": "dft", "known_error": "Those of linear gold(I) were 11 to 38% too small, and those of square-planar gold(III) up to 1.9 mm/s off, most of all where the measured one is near zero."}, "notes": ["Spin–orbit coupling is left out, which can move the gradients at and beside Au and Te. In our tests it moved some heavy elements' by next to nothing, and Bi's in Bi₂Se₃ by over half.", "The remaining notes are on the crystal's structure and ground state.", "The ground state's two gaps alone don't show whether spin–orbit coupling has inverted the bands.", "Without spin–orbit coupling, a narrow gap in r²SCAN+rVV10 of a compound of Sb, Te, Hg or Tl can be too wide as well as too narrow."], "values": {"sites": {"Au": {"isomer_shift_mm_per_s": null, "quadrupole_splitting_mm_per_s": 0.56, "Vzz_1e21_V_per_m2": 5.03, "asymmetry": 0.51, "Vzz_axis": "at 56° to its shortest bond (to Te)"}}}, "structure": {"cell": {"a": 8.987, "b": 4.203, "c": 10.866, "beta": 112.52}, "sites": [["Rb", "2e", 0.239, 0.25, 0.2134], ["Au", "2e", 0.4159, 0.25, 0.8898], ["Zr", "2e", 0.7974, 0.25, 0.3281], ["Te", "2e", 0.4114, 0.25, 0.6384], ["Te", "2e", 0.7609, 0.25, 0.0576], ["Te", "2e", 0.9544, 0.25, 0.6262]], "relaxed_in": "r²SCAN+rVV10", "starting_structure": "a calculated one from the Alexandria database"}, "ground_state": {"method": "r²SCAN+rVV10", "program": "dft", "energy_above_hull_meV_per_atom": 0, "magnetic_order": "none"}, "notes_on_the_results": {"notes": ["The parameters are for atoms at rest. Velocities are for the γ ray of 77.3 keV. The splitting has the sign of eQVzz, for the ground level's tabulated quadrupole moment Q of +547 mb (Stone, IAEA, INDC(NDS)-0833, 2021).", "At Au the isomer shift comes out as −0.59 mm/s.", "By Löwdin's projections in the DFT code, Au's d orbitals hold 9.74 electrons, and dxy + dx²−y² − (dxz + dyz)/2 − dz² is 0.00, with z along the axis of Vzz. These counts move charge from anions to cations, so they compare only between sites with like neighbours, and to about 0.03 electron. A positive imbalance makes Vzz more positive, but uneven p orbitals, which aren't counted, often outweigh it.", "The isomer shift is against a source in Pt, from the density at the nucleus by a straight line that is fitted to the measured shifts of 12 sites. It misses those by nearly a fifth of their range, so the shift isn't given as a value."]}, "run_times": {"this_property": ["r²SCAN+rVV10 single point with electric field gradients (12 atoms, 120 k-points): 22 s on 4 vCPUs (Intel Xeon).", "r²SCAN+rVV10 single point (12 atoms, 120 k-points): 15 s on 16 vCPUs (AMD EPYC).", "Together these used 5.5 vCPU-minutes."]}}